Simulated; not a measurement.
{"formula": "SrInAs", "space_group": "Pnma", "property": "lattice thermal conductivity", "of": {"temperature_K": 600}, "method": {"name": "the phonons' Boltzmann equation with three-phonon, four-phonon and isotope scattering but none by electrons, and wave-like tunnelling between branches, on forces from r²SCAN+rVV10", "program": "The DFT code, phono3py 4.13 and FourPhonon 1.3, with our own scripts for the force constants", "known_error": "In our tests near 300 K, some in PBEsol, crystals that were too anharmonic for this method or had imaginary modes came out at 0.3 to 4 times the measured value."}, "notes": ["The crystal is taken as perfectly ordered, and any mixing of its elements on one kind of site, as in a solid solution, would usually lower the conductivity, and greatly if their masses differ widely.", "The supercells' electrons are smeared by 0.2 eV, which weakens any anomaly that comes from the Fermi surface.", "Wavevectors q are in the reciprocal axes of the conventional cell."], "caution": "Some of these results are doubtful; see the notes after them.", "values": {"conductivity_W_per_m_K": null}, "structure": {"cell": {"a": 7.636, "b": 4.829, "c": 9.417}, "sites": [["Sr", "4c", 0.134, 0.25, 0.1635], ["In", "4c", 0.4894, 0.25, 0.9233], ["As", "4c", 0.1481, 0.25, 0.8291]], "relaxed_in": "r²SCAN+rVV10", "starting_structure": "a calculated one from the Alexandria database"}, "ground_state": {"method": "r²SCAN+rVV10", "program": "dft", "energy_above_hull_meV_per_atom": 13, "magnetic_order": "none"}, "notes_on_the_results": {"notes": ["The conductivity isn't settled, since in displacements as large as thermal motion's at 600 K the cubic forces are 30.5% of the harmonic ones, and we trust force constants of the lattice at rest only up to 30%. Its phonons' widths are on average 6.4% of their frequencies. The fitted force constants give no imaginary phonon.", "The solution itself came to 0.88 W/(m K), as a mean over directions. That and the figures below may be far off, and count as no values. In our tests, crystals that were too anharmonic mostly came out at 0.4 to 0.9 times their measured conductivities, but CuI at 4 times. The force constants were fitted to the forces in 118 randomly displaced supercells, without the long-range forces of Born charges, which need a gap.", "By direction, the solution came to 0.67 W/(m K) along a, 1.20 along b and 0.78 along c.", "In r²SCAN+rVV10 the crystal has no gap, or one of under 0.1 eV. Heat that electrons carry, which is most of a good metal's, is left out, and so is their scattering of phonons. In our test, InAs, InSb and black phosphorus, whose calculated gaps are under 0.1 eV, came within 13% of their measured conductivities. Cu, TiC and θ-TaN came within 15% of the lattice's part in published calculations that have that scattering, but W was 4 times as high. Al was about 2 to 3.5 times as high as published even without it. TiN, HfN, TaC and NbC, which were checked for their high values, were 4 to 9 times as high as published lattice parts.", "The heat capacity is 1.42 MJ/(m³ K). In displacements as large as classical thermal motion's, the cubic forces are 31% of the harmonic ones. The strongest bonds set that figure, which says little of a loosely held atom. Over all the modes, most of which carry little heat, the phonons' widths are on average 6.4% of their frequencies. Four-phonon collisions make 16% of the scattering of those that carry the heat.", "Half of the heat is carried by phonons below 38 cm⁻¹, and nine tenths below 92, in a spectrum that reaches 211 and whose widest gap runs from 184 to 199. Half is carried by free paths of over 8.1 nm, in modes that hold 1.3% of the heat capacity. Half is carried by phonons that are faster than 1.9 km/s, and half by those that live longer than 3.5 ps. These medians follow whichever modes still carry the heat, so more scattering can raise them.", "By frequency, in steps of 20 cm⁻¹ from zero, the shares of the heat are 19, 33, 24, 11, 4 and 4%, with 4% above 120. By branch, counted from the lowest at each wavevector, the first 6 carry 20, 25, 17, 6, 6 and 4%, and the other 30 together 22%.", "These are the 8 modes with the largest shares of the heat on this mesh of 637 wavevectors, each with its number of equivalent wavevectors, its frequency, speed and lifetime, and their joint share: branch 2 at q = (0, 1/13, 0), ×2, 12 cm⁻¹, 2.3 km/s, 84 ps, 4.2%; branch 1 at q = (0, 0, 1/7), ×2, 11 cm⁻¹, 2.2 km/s, 72 ps, 2.8%; branch 3 at q = (0, 1/13, 0), ×2, 20 cm⁻¹, 3.7 km/s, 22 ps, 2.7%; branch 3 at q = (1/7, 0, 0), ×2, 22 cm⁻¹, 3.4 km/s, 18 ps, 2.4%; branch 2 at q = (1/7, 1/13, 1/7), ×8, 21 cm⁻¹, 2.1 km/s, 16 ps, 2.1%; branch 4 at q = (1/7, 0, 1/7), ×4, 29 cm⁻¹, 3.6 km/s, 8.8 ps, 1.9%; branch 2 at q = (1/7, 1/13, 0), ×4, 18 cm⁻¹, 2.1 km/s, 24 ps, 1.8%; branch 3 at q = (0, 1/13, 1/7), ×4, 29 cm⁻¹, 3.8 km/s, 7.4 ps, 1.7%. The modes nearest Γ also stand for the longer waves that the mesh misses, so their shares, and those of the lowest frequencies, depend on the mesh. The four-phonon rates are sampled at random, so the lifetime and share of a mode that is scattered mostly that way can be far off.", "It would be 19% higher without four-phonon scattering, the same with one isotope of each element, and 1% lower by relaxation times, which treat every collision as resisting the flow. Tunnelling between modes gives 17% of it, or 0.15 W/(m K), which is left out of the shares of the heat above. Our own correction for the longest sound waves, which phono3py's mesh samples poorly, gives 10% of the conductivity. In grains of 100 nm, whose walls scatter every phonon, it is 0.75 W/(m K), or 85% as much. That includes 0.15 W/(m K) of tunnelling, which was calculated again with the walls' scattering added to the modes' widths. Of the heat in those grains, tunnelling aside, half is carried below 45 cm⁻¹ and nine tenths below 99, and the lowest three branches carry 55%. With tunnelling, the conductivity within such a grain is 0.59 W/(m K) along a, 1.01 along b and 0.66 along c. Tunnelling isn't calculated again for the mean values without four-phonon scattering and with one isotope of each element, but is held at 0.15 W/(m K).", "By the fitted force constants, the lowest optical mode at Γ is 23 cm⁻¹, moving the atoms mostly along b, with 54% of its kinetic energy on In and 38% on As; and the lowest mode of the waves that double the cell, at q = (1/2, 0, 0), is 27 cm⁻¹, moving the atoms mostly along b, with 95% of its kinetic energy on In. Under 40 cm⁻¹ the fit can be off by tens of cm⁻¹, and can hide a weak instability. A mode can be low because its atoms are heavy, so these shares needn't show which atom is held most loosely.", "At 600 K its phonons are strongly damped. Heat then also shifts their frequencies, which is left out, and can change the value by a third or more.", "A separate calculation of its harmonic spectrum, by frozen waves, found no imaginary mode at its own wavevectors."]}, "run_times": {"this_property": ["Drawing of randomly displaced supercells: 1 s on 4 vCPUs (AMD EPYC).", "r²SCAN+rVV10 single point, 122 runs: from 16 s (36 atoms, 18 k-points) to 2.4 min (60 atoms, 40 k-points) on 16 vCPUs (AMD EPYC), summing to 73 min.", "phono3py and FourPhonon, phonon Boltzmann transport with three-phonon scattering and randomly sampled four-phonon processes, after a fit of force constants to given forces (12 atoms, 637 three-phonon q-points): 2.6 min on 16 vCPUs (Intel Xeon).", "Together these used 20 vCPU-hours."]}}